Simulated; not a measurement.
{"formula": "U3NpOs2", "space_group": "Cm", "property": "plasma frequency and Fermi velocity", "method": {"name": "r²SCAN", "program": "The DFT code and BoltzTraP2 26.3.1", "known_error": "In our tests on 28 metals, its plasma frequencies missed the measured ones by 13% in the median and were mostly too high, most of all in the magnets Fe and FeSn, at 1.7 and 2.6 times the measured."}, "notes": ["BoltzTraP2 interpolated the bands from 684 irreducible k-points. The sums over the Fermi surface are at 300 K, without spin–orbit coupling. The plasma frequency is Drude's, unscreened. All electrons are taken to have one mean free path λ, which isn't calculated. Correlations that make electrons heavier are left out.", "In reality an actinide's 5f bands are much changed by spin–orbit coupling and by correlation, which are left out, so these figures are only a rough guide wherever those bands reach the Fermi level.", "These are the figures of the magnetic order that is given, and can change much with that order.", "The remaining notes are on the crystal's structure and ground state.", "A partly filled 5f shell has several states in r²SCAN, and a calculation can end in one that is up to 0.1 eV per atom above the lowest, with another gap and another ranking of the magnetic orders. In our tests, r²SCAN's volumes for metals with moments on uranium, plutonium or americium ran from 6% too small to 15% too large.", "The ground state's moments on uranium and neptunium are the spins alone, without the orbital moments that spin–orbit coupling brings. The real moments on uranium and neptunium, and their order, may be quite different, and in many such metals they vanish.", "DFT can miss strong correlation in the 5f bands of uranium and neptunium, so the real states at the Fermi level may be quite different.", "r²SCAN can give a metal moments that are too large, or that the real one lacks, and can choose the wrong order."], "values": {"plasma_frequency_eV": 1.46, "rms_fermi_velocity_1e5_m_per_s": 1.16, "resistivity_times_mean_free_path_1e-16_ohm_m2": 29.9, "lowest_plasma_frequency_eV": 1.34, "highest_plasma_frequency_eV": 1.52, "resistivity_times_mean_free_path_along_best_axis_1e-16_ohm_m2": 25.6, "resistivity_times_mean_free_path_along_worst_axis_1e-16_ohm_m2": 36.3}, "structure": {"cell": {"a": 10.125, "b": 4.567, "c": 5.93, "beta": 126.45}, "sites": [["U", "2a", 0, 0, 0], ["U", "2a", 0.0225, 0, 0.4563], ["U", "2a", 0.3499, 0, 0.37], ["Np", "2a", 0.338, 0, 0.9267], ["Os", "2a", 0.6462, 0, 0.9126], ["Os", "2a", 0.7057, 0, 0.4617]], "relaxed_in": "r²SCAN", "starting_structure": "a calculated one from the Alexandria database"}, "ground_state": {"method": "r²SCAN", "program": "dft", "energy_above_hull_meV_per_atom": 42, "magnetic_order": "antiferromagnetic"}, "notes_on_the_results": {"notes": ["The plasma frequency is 1.52 eV along b, 1.51 at 3° from [10−1] and 1.34 at 23° from the normal to the ab plane, with a root mean square of 1.46. On their own k-mesh, these sums have 1.12 states per eV and atom at the Fermi level.", "The resistivity times λ is 25.6 × 10⁻¹⁶ Ω m² along b, 29.5 at 4° from [10−1] and 36.3 at 23° from the normal to the ab plane, with a harmonic mean of 29.9."]}, "run_times": {"this_property": ["r²SCAN single point with band energies, 6 runs (12 atoms, 480 k-points, spin-polarised): from 4.0 min (bands at 320 k-points) to 9.9 min (bands at 282 k-points) on 16 vCPUs, summing to 41 min.", "BoltzTraP2, band interpolation and Boltzmann transport, 3 runs (12 atoms, 24 bands): from 5 s (94 irreducible k-points) to 9 s (684 irreducible k-points) on 4 vCPUs (AMD EPYC), summing to 23 s.", "Together these used 11 vCPU-hours."]}}